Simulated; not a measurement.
{"formula": "K4CeU3S8", "space_group": "R-3m", "property": "magnetic ground state among collinear orders", "method": {"name": "r²SCAN+rVV10", "program": "dft", "known_error": "On compounds of Ce, Yb and the actinides in our tests, it told rightly whether a magnet has a net moment or is an antiferromagnet in 29 of 41, and gave moments to 30 of 43 that have no magnetic order. Its competing phases and elements may have used any of our builds. Put on one zero, their energies agreed within 0.13 meV per atom in nine of ten, but about one magnetic run in fifty ended in another state."}, "notes": ["The moments are spins alone, and a site's is that within a sphere whose radius is about 0.4 of its atom's shortest bond.", "A label such as S1 counts that element's sites, in the structure's order.", "The values with spin–orbit coupling rest on a further run, with no atom moved and the spins started along c. All the others leave it out. A small change in Ce's spin doesn't show that the coupling matters little.", "The polarisation is averaged over about 0.1 eV.", "r²SCAN leaves the 4f electron of trivalent Ce at the Fermi level, which can make an insulator a metal. A partly filled 4f shell has several states in r²SCAN, and a calculation can end in one that is up to 0.1 eV per atom above the lowest.", "A partly filled 5f shell has several states in r²SCAN, and a calculation can end in one that is up to 0.1 eV per atom above the lowest, with another gap and another ranking of the magnetic orders.", "The moments on uranium are the spins alone, without the orbital moment, which opposes the spin and is usually as large or larger. The real moments on uranium, and their order, may be quite different, or they may vanish.", "The fillings of the 5f orbitals in these states weren't compared, so some of the difference between them may not be a coupling of the spins.", "r²SCAN+rVV10 can give a metal moments that are too large, or that the real one lacks, and can choose the wrong order.", "The moment on Ce is the spin alone, without the orbital moment, which opposes the spin and is usually larger."], "caution": "Some of these results are doubtful; see the notes after them.", "structure": {"cell": {"a": 8.301, "c": 21.824}, "sites": [["K", "3a", 0, 0, 0], ["K", "9e", 0.5, 0, 0], ["Ce", "3b", 0, 0, 0.5], ["U", "9d", 0.5, 0, 0.5], ["S", "6c", 0, 0, 0.2361], ["S", "18h", 0.1647, 0.8353, 0.0968]], "relaxed_in": "r²SCAN+rVV10", "starting_structure": "a calculated one from the Alexandria database"}, "values": {"magnetic_order": "ferromagnetic", "kind_of_order_is_decided_in_this_method": true, "net_moment_μB_per_formula_unit": 10.0, "magnetisation_T": 0.27, "site_moments_μB": {"Ce": 1.06, "U": 2.56, "S1": -0.03}, "spin_polarisation_at_fermi_level_percent": 100, "whole_band_gap_of_the_insulating_spin_eV": 3.26, "with_spin_orbit": {"sizes_of_spin_moments_μB": {"Ce": 1.05, "U": 2.42}, "net_spin_moment_μB_per_formula_unit": 9.66}, "without_it_on_the_same_k_points": {"sizes_of_spin_moments_μB": {"Ce": 1.06, "U": 2.56}, "net_spin_moment_μB_per_formula_unit": 10.0}, "list_of_orders": [{"order": "parallel spins", "energy_meV_per_magnetic_atom": 0}, {"order": "spins opposed in 2/3 of the U–U pairs at 4.15 Å, 1/3 of the Ce–U pairs at 4.15 Å and 1/3 at 7.66 Å", "energy_meV_per_magnetic_atom": 34}, {"order": "spins opposed in 2/3 of the U–U pairs at 4.15 Å, 2/3 of the Ce–U pairs at 4.15 Å and 1/3 at 7.66 Å", "energy_meV_per_magnetic_atom": 46}]}, "ground_state": {"method": "r²SCAN+rVV10", "program": "dft", "energy_above_hull_meV_per_atom": 0}, "notes_on_the_results": {"notes": ["By their coarse meshes of k-points, the list's energies can be several meV off.", "This is the lowest state found from eight collinear starts. The list's distances and energies, per Ce or U atom, are from rougher runs with fewer k-points, on the structure relaxed from parallel spins. With the two compared states relaxed and with the full k-points, the best other state lies 32 meV per Ce or U atom higher. The list leaves out further states, from +46 up.", "It is a half-metal, with its gap in the minority spin. r²SCAN puts the filled 5f levels of uranium too high and the empty ones too low, which can close a gap, and then makes its magnetic order and spin polarisation unreliable.", "The ground state's bands, in r²SCAN+rVV10, touch or overlap only slightly, and that functional can close a real gap.", "Spin–orbit coupling takes the ground state's density of states at the Fermi level from 0.05 to 0.13 per eV per atom."]}}